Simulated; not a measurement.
{"formula": "Y5Rh2In4", "space_group": "Pbam", "property": "vacancy", "of": {"defect": "In vacancy", "site": ["In", "4h", 0.2082, 0.5691, 0.5], "charge": 0}, "method": {"name": "r²SCAN supercell, relaxed in a fixed cell", "program": "dft", "known_error": "In 25 pure metals the vacancy's energy was 0.3 eV from the measured one on average and up to 1.1 eV off; no alloy or metallic compound was checked, and of magnetic compounds only two oxides, whose O vacancies were 0.3 and 0.9 eV too high."}, "notes": ["It is in a supercell of 88 atoms that repeats every 10.8 Å.", "In the compound the chemical potential of In is at most its element's, and wherever it is lower, the vacancy costs less by as much.", "An element's sites are numbered in the order in which the structure lists them."], "values": {"formation_energy_with_its_atom_put_in_its_element_eV": 2.13, "the_same_with_no_atom_moved_eV": 2.31, "element_as": "tetragonal In (space group I4/mmm)", "change_of_net_moment_muB": 0.0}, "structure": {"cell": {"a": 8.023, "b": 18.176, "c": 3.626}, "sites": [["Y", "2a", 0, 0, 0], ["Y", "4g", 0.1157, 0.4124, 0], ["Y", "4g", 0.245, 0.2211, 0], ["Rh", "4h", 0.0196, 0.3052, 0.5], ["In", "4h", 0.0713, 0.8494, 0.5], ["In", "4h", 0.2082, 0.5691, 0.5]], "relaxed_in": "r²SCAN", "starting_structure": "a calculated one from the Materials Cloud three-dimensional crystals database, as copied in the data set Massive Atomic Diversity"}, "ground_state": {"method": "r²SCAN", "program": "dft", "energy_above_hull_meV_per_atom": 0, "magnetic_order": "none"}, "notes_on_the_results": {"notes": ["Of the sites that DFT relaxed, the cheapest is In2.", "Relaxing moves the nearest atoms: 1 Rh by 0.21 Å outwards; 8 Y by between 0.08 Å inwards and 0.04 Å outwards; 1 In by 0.08 Å outwards.", "A learned potential (PET-OMat) gave DFT its first guesses, and found no other low minimum by pushing the atoms around this vacancy. Also relaxed: In1, 0.33 eV higher (its largest move is Rh's 0.09 Å). That comparison is only on the relaxation's coarser k-points."]}, "run_times": {"this_property": ["The learned potential PET-OMat, relaxations of a supercell with a vacancy (87 atoms, 2 defect positions): 44 s on 16 vCPUs (AMD EPYC).", "r²SCAN relaxation in a fixed cell, 3 runs (8 k-points): from 91 s (88 atoms, 4 steps) to 2.3 min (87 atoms, 5 steps) on 16 vCPUs (Intel Xeon), summing to 5.5 min.", "r²SCAN single point, 8 runs: from 30 s (22 atoms, 288 k-points) to 6.5 min (87 atoms, 8 k-points, spin-polarised) on 16 vCPUs (Intel Xeon), summing to 32 min.", "r²SCAN single point (22 atoms, 32 k-points): 44 s on 4 vCPUs (Intel Xeon).", "Together these used 10 vCPU-hours.", "Its runs, timed or not, include those on the perfect crystal, but not any shared ones behind its element's energy."]}}